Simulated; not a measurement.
{"formula": "Pd5AgAu6", "space_group": "Cmmm", "property": "electric field gradients and quadrupole couplings", "method": {"name": "r²SCAN", "program": "our DFT code", "known_error": "These runs use's own PAW data, which differ from the ground state's."}, "notes": ["The gradients are for atoms at rest. Vzz is the tensor's principal value of largest size. A coupling is the size of eQVzz/h, for the isotope's tabulated quadrupole moment Q (Stone, IAEA, INDC(NDS)-0833, 2021). A site's number counts its element's sites in the structure's order.", "Spin–orbit coupling is left out, which can move the gradients at and beside Au. In our tests it moved some heavy elements' by next to nothing, and Bi's in Bi₂Se₃ by over half."], "caution": "Some of these results are doubtful; see the notes after them.", "structure": {"cell": {"a": 4.044, "b": 12.113, "c": 8.002}, "sites": [["Pd", "2a", 0, 0, 0], ["Pd", "4i", 0, 0.3335, 0], ["Pd", "4j", 0, 0.333, 0.5], ["Ag", "2d", 0, 0, 0.5], ["Au", "4l", 0, 0.5, 0.247], ["Au", "8n", 0, 0.1676, 0.2487]], "relaxed_in": "r²SCAN", "starting_structure": "a calculated one from the Alexandria database"}, "values": {"sites": {"Pd1": {"Vzz_1e21_V_per_m2": -1.51, "asymmetry": 0.28, "isotope": "105Pd", "quadrupole_coupling_size_MHz": 24.1, "highest_NQR_line_MHz": 7.11}, "Pd2": {"Vzz_1e21_V_per_m2": -1.59, "asymmetry": 0.01, "isotope": "105Pd", "quadrupole_coupling_size_MHz": 25.4, "highest_NQR_line_MHz": 7.61}, "Pd3": {"Vzz_1e21_V_per_m2": null}, "Ag": {"Vzz_1e21_V_per_m2": null}, "Au1": {"Vzz_1e21_V_per_m2": 2.61, "asymmetry": 0.71, "Vzz_axis": "along a", "isotope": "197Au", "quadrupole_coupling_size_MHz": 34.5, "highest_NQR_line_MHz": 18.6}, "Au2": {"Vzz_1e21_V_per_m2": 2.4, "asymmetry": 0.07, "Vzz_axis": "at 13° to its shortest bond (to Pd)", "isotope": "197Au", "quadrupole_coupling_size_MHz": 31.7, "highest_NQR_line_MHz": 15.9}}}, "ground_state": {"method": "r²SCAN", "program": "our DFT code", "energy_above_hull_meV_per_atom": 8, "magnetic_order": "none"}, "notes_on_the_results": {"notes": ["In 10²¹ V/m², Vzz comes out as −0.19 (asymmetry 0.83) at Pd3 and +0.78 (asymmetry 0.15) at Ag. That isn't given as a value, since it changes much with the k-points.", "At Au1, a coarser mesh of k-points changes the gradient by 6%.", "By Löwdin's projections in our DFT code, Au1's d orbitals hold 9.75 electrons, and dxy + dx²−y² − (dxz + dyz)/2 − dz² is 0.00, with z along the axis of Vzz; Au2's d orbitals hold 9.74 electrons, and dxy + dx²−y² − (dxz + dyz)/2 − dz² is 0.00, with z along the axis of Vzz. These counts move charge from anions to cations, so they compare only between sites with like neighbours, and to about 0.03 electron. A positive imbalance makes Vzz more positive, but uneven p orbitals, which aren't counted, often outweigh it.", "The gradient at Pd1 and Pd2 is what is left of large parts that cancel. In our repeats of gradients over 0.3 × 10²¹ V/m² that passed our other checks, our DFT code's and VASP's sizes differed by over a quarter at 3 of 36 sites of Pd.", "The gradient at Au1 and Au2 is less sure than the known error says. Those of linear gold(I) were 11 to 38% too small, and those of square-planar gold(III) up to 1.9 mm/s off, most of all where the measured one is near zero.", "At Pd1 and Pd2, a coarser mesh of k-points may change the gradient by up to a quarter, or by 0.04 × 10²¹ V/m² where it is small.", "Where the asymmetry is near 1, Vzz's sign and axis say little."]}, "run_times": {"this_property": ["Our DFT code, r²SCAN single point with electric field gradients (12 atoms, 960 k-points): 66 s on 4 vCPUs (Intel Xeon).", "Our DFT code, r²SCAN single point with electric field gradients on a coarser k-mesh as a check (12 atoms, 432 k-points): 32 s on 4 vCPUs (Intel Xeon).", "Our DFT code, r²SCAN single point (12 atoms, 432 k-points): 61 s on 4 vCPUs (AMD EPYC).", "Together these used 11 vCPU-minutes."]}}